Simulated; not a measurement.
{"formula": "Sc4Sn2CN", "space_group": "P-3m1", "property": "phonon-limited electrical resistivity", "method": {"name": "Harmonic phonons and their coupling to the electrons by linear response in r²SCAN, without spin–orbit coupling, and then the Boltzmann equation, whose result our own script scales to the converged plasma energy", "program": "dft", "known_error": "In our tests it gave 0.35 to 1.6 times the measured resistivities of 37 compounds, and typically 0.85 times."}, "notes": ["The mesh of phonons stands for a supercell 13 Å wide. The electrons' smearing of 0.4 eV, with which the phonons were calculated, can hide a weak charge-density wave. For the sums over the Fermi surface, the phonons and their coupling were interpolated onto a much denser mesh.", "The resistivity that is given without an axis is the inverse of the conductivity's mean over directions, the mean free path is a mean too, and the plasma energy a root mean square.", "The wire is a square one along the best of three directions at right angles, whose walls scatter every electron diffusely. Wires in other directions may differ: in our two tests on cubic metals, they gave up to 7% more in NiAl, and about twice as much in ReO₃.", "In our tests on 20 superconductors, λ in r²SCAN was typically 1.5 times the value inferred from experiment."], "caution": "Some of these results are doubtful; see the notes after them.", "structure": {"cell": {"a": 3.337, "c": 14.579}, "sites": [["Sc", "2d", "1/3", "2/3", 0.0831], ["Sc", "2d", "1/3", "2/3", 0.4191], ["Sn", "2d", "1/3", "2/3", 0.7461], ["C", "1a", 0, 0, 0], ["N", "1b", 0, 0, 0.5]], "relaxed_in": "r²SCAN", "starting_structure": "a calculated one from the Open Quantum Materials Database"}, "values": {"resistivity_300K_microohm_cm": 24, "resistivity_by_axis_300K_microohm_cm": {"a": 16, "c": 300}, "resistivity_rise_300K_percent_per_K": 0.38, "resistivity_77K_microohm_cm": 4.0, "resistivity_of_8nm_wire_along_best_of_three_axes_300K_microohm_cm": 25, "current_weighted_mean_free_path_300K_nm": 8.2, "drude_lifetime_300K_fs": 11, "electronic_thermal_conductivity_by_wiedemann_franz_300K_W_per_m_K": 31, "plasma_energy_eV": 4.3, "plasma_energy_by_axis_eV": {"a": 5.2, "c": 1.3}, "root_mean_square_fermi_speed_1e6_m_per_s": 0.51, "states_of_both_spins_at_fermi_level_per_eV_per_atom": 0.46, "electron_phonon_coupling_lambda": 0.31, "transport_electron_phonon_coupling": 0.46, "phonon_energy_below_which_half_of_the_transport_coupling_lies_meV": 12, "phonon_energy_below_which_half_of_the_resistivity_at_77K_lies_meV": 11}, "ground_state": {"method": "r²SCAN", "program": "dft", "energy_above_hull_meV_per_atom": 19, "magnetic_order": "none"}, "notes_on_the_results": {"notes": ["The density of states is averaged over much less than 0.1 eV, and a mean over that range differs from it.", "In μΩ cm, the resistivity is 1207 times the transport coupling, λ_tr, over the square of the plasma energy in eV, times 0.93 for how fully 300 K excites the phonons, and times 0.83 for the rest: the current favours the states that scatter least, and the bands change within kT of the Fermi level. The rise with temperature and the value at 77 K are by Ziman's formula, which at 77 K lay 10 to 80% above the full Boltzmann equation in our tests.", "The mean free path isn't scaled to the converged plasma energy, and its convergence with the mesh for the Fermi surface wasn't checked. With an eighth of the points on the mesh for the Fermi surface, the resistivity comes out 1% lower, and changes by up to 2% along single directions, and the wire's differs by under 1%. The density of states on the mesh for the Fermi surface is 3% above the converged one, so λ is probably about as much too high. The figure that is given for the states at the Fermi level is the converged one, and not the mesh's. The phonons' own mesh wasn't refined. At q = (0, 0, 0.5) and q = (0.5, 0, 0.5) in the reciprocal axes of the cell that is given, where a distortion would double the primitive cell, the phonons are merely interpolated, so an instability there could be missed.", "The Fermi level lies on a narrow peak, where the density of states is 36% above its mean over about 0.2 eV either way. The smeared phonons don't feel that peak, and scattering would wash it out, so λ may be too high."]}, "run_times": {"this_property": ["r²SCAN single point, 2 runs (8 atoms): 7 s (98 k-points) and 21 s (900 k-points) on 4 vCPUs (Intel Xeon).", "r²SCAN relaxation (8 atoms, 288 k-points, 2 steps): 13 s on 4 vCPUs (Intel Xeon).", "r²SCAN DFPT electron–phonon coupling with its ground state, Boltzmann resistivity and Eliashberg equations (8 atoms, 128 k-points, 16-point q-mesh, 3,456-point fine k- and q-mesh): 27 min on 60 vCPUs (Intel Xeon).", "Together these used 27 vCPU-hours."]}}